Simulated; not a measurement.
{"material": "amorphous Ta₀.₉Ge₀.₁O₂.₄₅ on Si", "family": "amorphous insulators on silicon, germanium and other cubic channels", "design": {"channel": "Si", "host": "Ta", "guest": "Ge", "share": 0.1, "nitrogen": 0}, "what": "one cell of amorphous Ta₀.₉Ge₀.₁O₂.₄₅", "formula": "Ta26Ge3O71", "method": "Quenched from the melt with the learned potential PET-MAD, which also gave the vibrations, and relaxed with its cell in r²SCAN (our DFT code). The gap with vibrations is from one snapshot, so its difference from the gap at rest is noisy. A gap is at Γ. It passes over one filled level for every 20 anions, and up to as many empty ones that are spread over fewer than ten atoms. The optical permittivity is from r²SCAN in VASP.", "check_against_measurements": {"summary": "This method failed its check, against internal photoemission from one group on 12 channels and photoemission from seven groups on silicon. Between channels, a change in the insulator's conduction edge over the channel's valence edge was 0.68 eV off (root mean square), where 0.5 was allowed and predicting no change gives 0.70. A change of insulator was 0.69 eV off for electrons, against 0.64, and 0.87 for holes, against 0.92. Without silica, both were about twice as far off as predicting no change. Against internal photoemission, the conduction edges of insulators other than silica lay 0.5 eV too low on silicon, on average, and 0.5 eV too high on germanium. Barriers for holes were 0.7 eV too high on average, and Al₂O₃'s and HfO₂'s on silicon 0.9 to 2.3 eV too high. Nine of the alloy channels weren't compared, SiGe among them. The channel's gap, which the barrier for electrons subtracts, is unchecked, as are the density, the permittivity and the bonds.", "properties": {}}, "caveats": ["By our own rule, a cell is partly crystallised if its cations' strongest Bragg peak is over half a perfect crystal's. Glassy ones have 0.15 to 0.4 of it, and some lie between.", "The hybrid's gaps of these glasses can miss those of real films by about 2 eV either way. Silica's is 9.9 eV against a measured 8.9 (Afanas'ev and Stesmans, 2000)."], "quench_ps": 14.4, "partly_crystallised": false, "density_g_cm3": 6.929, "optical_permittivity_zz": 4.088, "gap_ev": {"r2scan": 4.135, "hse06": 5.198, "dielectric_dependent_pbe0": 5.916, "dielectric_dependent_pbe0_with_vibrations": 5.554}, "cations": {"Ge": {"anions_around": 4.0, "median_bond_angstrom": 1.743}, "Ta": {"anions_around": 5.577, "median_bond_angstrom": 1.943}}, "largest_force_left_ev_angstrom": 0.049, "structure_from_learned_potential": {"lattice_angstrom": [[11.327, 0.0, 0.0], [0.0, 11.327, 0.0], [0.0, 0.0, 11.327]], "sites_fractional": [["O", 0.8792, 0.5051, 0.8081], ["Ta", 0.7751, 0.4859, 0.9282], ["Ta", 0.6632, 0.6566, 0.5615], ["O", 0.0449, 0.7111, 0.2854], ["Ta", 0.3178, 0.6227, 0.4442], ["O", 0.7031, 0.0428, 0.337], ["O", 0.8933, 0.4041, 0.5984], ["Ta", 0.4186, 0.9988, 0.1538], ["O", 0.1956, 0.8261, 0.8665], ["O", 0.7317, 0.6357, 0.9755], ["Ta", 0.953, 0.26, 0.5397], ["O", 0.7477, 0.8837, 0.9686], ["O", 0.3121, 0.9176, 0.5558], ["O", 0.9739, 0.8249, 0.5428], ["O", 0.8885, 0.9395, 0.3136], ["Ta", 0.9646, 0.5517, 0.6549], ["O", 0.374, 0.5197, 0.5613], ["O", 0.9429, 0.1789, 0.6829], ["Ta", 0.4432, 0.8892, 0.4391], ["O", 0.3381, 0.7764, 0.3692], ["O", 0.5297, 0.3688, 0.6842], ["Ta", 0.6772, 0.1015, 0.5101], ["O", 0.3459, 0.5097, 0.1242], ["O", 0.5398, 0.7654, 0.8998], ["O", 0.2784, 0.9061, 0.1614], ["O", 1.0, 0.5846, 0.4948], ["O", 0.792, 0.9862, 0.5662], ["O", 0.1092, 0.4472, 0.6715], ["O", 0.0255, 0.9221, 0.1001], ["Ta", 0.3382, 0.1806, 0.891], ["O", 0.4502, 0.3647, 0.2714], ["O", 0.7903, 0.2782, 0.8553], ["O", 0.5055, 0.1938, 0.8632], ["O", 0.6505, 0.4597, 0.1897], ["O", 0.8231, 0.6618, 0.6427], ["O", 0.6273, 0.4206, 0.8874], ["Ta", 0.134, 0.8581, 0.5109], ["O", 0.8962, 0.9048, 0.7881], ["Ta", 0.9024, 0.9356, 0.9704], ["O", 0.0398, 0.3638, 0.3927], ["O", 0.1977, 0.708, 0.5338], ["O", 0.5048, 0.1464, 0.1868], ["O", 0.9633, 0.7685, 0.9538], ["Ta", 0.1055, 0.6999, 0.9169], ["Ta", 0.7366, 0.8634, 0.3226], ["O", 0.5117, 0.7556, 0.5415], ["O", 0.1599, 0.7168, 0.0807], ["Ta", 0.2058, 0.4346, 0.0903], ["Ta", 0.8564, 0.099, 0.2536], ["O", 0.6782, 0.183, 0.6612], ["Ta", 0.1271, 0.8386, 0.1944], ["O", 0.5337, 0.9047, 0.0903], ["O", 0.3492, 0.0934, 0.0341], ["Ta", 0.0301, 0.5531, 0.3311], ["O", 0.2083, 0.5371, 0.3625], ["O", 0.7494, 0.7628, 0.4532], ["Ta", 0.1902, 0.3987, 0.8044], ["O", 0.3369, 0.4955, 0.7992], ["O", 0.0543, 0.6539, 0.7579], ["O", 0.6763, 0.8192, 0.6898], ["O", 0.2595, 0.0548, 0.8236], ["O", 0.0792, 0.498, 0.1716], ["Ta", 0.5135, 0.797, 0.7423], ["Ta", 0.4963, 0.5213, 0.2094], ["O", 0.4625, 0.5916, 0.3486], ["O", 0.5528, 0.9971, 0.5265], ["Ge", 0.9335, 0.2149, 0.8329], ["O", 0.8531, 0.4239, 0.0599], ["Ta", 0.4524, 0.2139, 0.3287], ["Ta", 0.624, 0.2794, 0.7856], ["O", 0.1355, 0.9148, 0.3553], ["Ge", 0.4479, 0.5013, 0.6948], ["Ta", 0.6365, 0.7681, 0.0398], ["Ta", 0.1337, 0.2362, 0.3393], ["O", 0.1292, 0.9375, 0.6603], ["O", 0.0223, 0.1394, 0.2622], ["O", 0.5672, 0.8547, 0.3293], ["O", 0.6567, 0.5229, 0.4881], ["Ta", 0.2767, 0.9089, 0.7368], ["O", 0.9525, 0.0859, 0.9132], ["O", 0.5602, 0.6103, 0.7074], ["Ta", 0.8421, 0.8519, 0.6475], ["O", 0.8341, 0.0441, 0.1047], ["O", 0.0902, 0.1733, 0.4935], ["O", 0.8719, 0.5072, 0.2941], ["O", 0.571, 0.2201, 0.4413], ["Ge", 0.7952, 0.4096, 0.2045], ["O", 0.0502, 0.3097, 0.8622], ["O", 0.4031, 0.0203, 0.3299], ["O", 0.8352, 0.1881, 0.4531], ["O", 0.8004, 0.2602, 0.2331], ["O", 0.5361, 0.6578, 0.1193], ["O", 0.2814, 0.2703, 0.7519], ["O", 0.2949, 0.2151, 0.3864], ["O", 0.2619, 0.3161, 0.9673], ["O", 0.7412, 0.7818, 0.1818], ["O", 0.1966, 0.3024, 0.1922], ["O", 0.1509, 0.5195, 0.9393], ["O", 0.3527, 0.7518, 0.7258], ["O", 0.45, 0.9491, 0.7516]]}, "structure_after_r2scan": {"lattice_angstrom": [[11.179, 0.001, 0.029], [0.001, 11.337, -0.113], [0.029, -0.113, 11.457]], "sites_fractional": [["O", 0.8746, 0.5048, 0.8074], ["Ta", 0.776, 0.4801, 0.9307], ["Ta", 0.6616, 0.6577, 0.5571], ["O", 0.0457, 0.7109, 0.2876], ["Ta", 0.3216, 0.6271, 0.4417], ["O", 0.7093, 0.0431, 0.3415], ["O", 0.8757, 0.4105, 0.5932], ["Ta", 0.4192, 0.999, 0.1548], ["O", 0.198, 0.8195, 0.8662], ["O", 0.7349, 0.6319, 0.9804], ["Ta", 0.9581, 0.2695, 0.5478], ["O", 0.7485, 0.8816, 0.969], ["O", 0.3135, 0.9229, 0.5593], ["O", 0.9785, 0.8254, 0.5393], ["O", 0.8942, 0.9383, 0.3082], ["Ta", 0.9606, 0.5482, 0.6538], ["O", 0.3749, 0.5207, 0.5543], ["O", 0.9439, 0.189, 0.6877], ["Ta", 0.4465, 0.8948, 0.4405], ["O", 0.3336, 0.7836, 0.3717], ["O", 0.5221, 0.3707, 0.6856], ["Ta", 0.6832, 0.107, 0.5137], ["O", 0.3465, 0.5033, 0.1236], ["O", 0.5433, 0.7645, 0.8988], ["O", 0.2756, 0.9077, 0.1629], ["O", 0.006, 0.5808, 0.4981], ["O", 0.7947, 0.9887, 0.5698], ["O", 0.0904, 0.4144, 0.6662], ["O", 0.0238, 0.9185, 0.097], ["Ta", 0.3334, 0.1768, 0.8938], ["O", 0.4596, 0.3662, 0.2731], ["O", 0.7855, 0.2821, 0.8601], ["O", 0.5012, 0.1951, 0.8617], ["O", 0.6539, 0.46, 0.1765], ["O", 0.825, 0.6629, 0.6402], ["O", 0.6218, 0.4263, 0.8871], ["Ta", 0.1419, 0.8603, 0.5072], ["O", 0.8986, 0.9005, 0.7859], ["Ta", 0.9034, 0.9337, 0.9675], ["O", 0.0407, 0.3677, 0.3916], ["O", 0.1994, 0.709, 0.5346], ["O", 0.5091, 0.1448, 0.1886], ["O", 0.9645, 0.7647, 0.9465], ["Ta", 0.109, 0.6935, 0.9187], ["Ta", 0.7421, 0.8621, 0.3229], ["O", 0.5099, 0.7561, 0.5343], ["O", 0.1575, 0.7158, 0.081], ["Ta", 0.2032, 0.4297, 0.0915], ["Ta", 0.8574, 0.0992, 0.2526], ["O", 0.678, 0.1883, 0.6629], ["Ta", 0.1234, 0.8393, 0.1959], ["O", 0.5338, 0.9012, 0.0934], ["O", 0.3533, 0.0909, 0.0332], ["Ta", 0.0304, 0.5536, 0.3332], ["O", 0.2118, 0.5407, 0.3597], ["O", 0.7528, 0.7637, 0.4523], ["Ta", 0.1814, 0.3952, 0.8023], ["O", 0.3237, 0.4992, 0.7877], ["O", 0.0658, 0.632, 0.7599], ["O", 0.6759, 0.8205, 0.684], ["O", 0.2482, 0.0517, 0.8295], ["O", 0.077, 0.4958, 0.1753], ["Ta", 0.5154, 0.7993, 0.745], ["Ta", 0.4974, 0.5208, 0.2056], ["O", 0.465, 0.5979, 0.3418], ["O", 0.5549, 0.0016, 0.5288], ["Ge", 0.9295, 0.2168, 0.8376], ["O", 0.859, 0.4193, 0.0596], ["Ta", 0.4577, 0.2163, 0.3296], ["Ta", 0.6175, 0.2844, 0.7865], ["O", 0.1336, 0.9189, 0.3549], ["Ge", 0.4418, 0.5046, 0.6894], ["Ta", 0.6376, 0.7636, 0.0405], ["Ta", 0.1349, 0.2382, 0.3415], ["O", 0.1276, 0.9343, 0.6613], ["O", 0.0248, 0.1383, 0.2633], ["O", 0.5704, 0.8593, 0.3301], ["O", 0.654, 0.5251, 0.4812], ["Ta", 0.2731, 0.9077, 0.7393], ["O", 0.9446, 0.0857, 0.9109], ["O", 0.5575, 0.6123, 0.7015], ["Ta", 0.8457, 0.8523, 0.6439], ["O", 0.8349, 0.0444, 0.1051], ["O", 0.0936, 0.1793, 0.4938], ["O", 0.8694, 0.51, 0.2949], ["O", 0.5761, 0.2217, 0.4425], ["Ge", 0.7986, 0.4092, 0.2021], ["O", 0.0459, 0.3099, 0.8766], ["O", 0.4035, 0.0221, 0.3307], ["O", 0.8408, 0.1922, 0.462], ["O", 0.803, 0.262, 0.2376], ["O", 0.5328, 0.6564, 0.115], ["O", 0.2747, 0.2664, 0.7557], ["O", 0.2992, 0.2228, 0.3871], ["O", 0.2615, 0.3131, 0.9682], ["O", 0.7414, 0.7807, 0.1814], ["O", 0.1975, 0.3, 0.1928], ["O", 0.1501, 0.514, 0.9437], ["O", 0.3549, 0.7523, 0.7207], ["O", 0.4486, 0.9503, 0.7598]]}, "run_times": ["r²SCAN and HSE06 on the channel's crystal in our DFT code (8 atoms): 26 s on 16 vCPUs (Intel Xeon).", "melt, quench and vibrations of the glass with PET-MAD, 6 runs (100 atoms): 2,168 to 2,248 s each on 4 vCPUs (AMD EPYC).", "r²SCAN relaxation of the glass in our DFT code, 6 runs (100 atoms): 132 to 803 s each on 16 vCPUs (AMD EPYC, Intel Xeon).", "levels of the glass in our DFT code, once with HSE06 and twice with dielectric-dependent PBE0, 6 runs (100 atoms): 270 to 568 s each on 16 vCPUs (AMD EPYC, Intel Xeon).", "melt and quench of the insulator on the channel with PET-MAD, 10 runs (211 atoms): 641 to 1,062 s each on 16 vCPUs (AMD EPYC, Intel Xeon).", "r²SCAN relaxation of the stack in our DFT code, 10 runs (211 atoms): 128 to 222 s each on 16 vCPUs (AMD EPYC, Intel Xeon)."]}